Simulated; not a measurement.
{"formula": "TaCrP", "space_group": "P4/nmm", "property": "relaxed structure and formation energy", "method": {"name": "r²SCAN", "program": "dft", "known_error": "On magnetic metals in our tests, it missed measured formation enthalpies by 0.08 eV per atom and volumes by 2% on average. Its competing phases and elements may have used any of our builds. Put on one zero, their energies agreed within 0.13 meV per atom in nine of ten, but about one magnetic run in fifty ended in another state."}, "notes": ["A learned potential took the relaxation's first steps, and DFT finished it. No distortion of lower symmetry was looked for, except any that an order of spins or orbitals brings, so the crystal may be unstable against one.", "The values with spin–orbit coupling rest on a further run, with no atom moved and the spins started along c. All the others leave it out.", "The hull is built from a list of measured and predicted phases of these elements, in the same method. Most of those were relaxed by a learned potential and then loosely by DFT, which in a few left the potential's cell as it was.", "In our tests the cohesive energies of 22 transition metals missed by 0.4 eV per atom on average, and a compound carries its elements' errors in proportion.", "The states at the Fermi level are averaged over about 0.1 eV.", "The formation energy is relative to bcc Ta, antiferromagnetic bcc Cr and black P (measured enthalpies usually start from red P or else from white P, which lies higher).", "r²SCAN puts the magnetic metals Cr, Fe and Co too low in energy beside many of their compounds, so one that has been made can seem unstable, most of all where that element is among its competing phases. In our tests, the formation energies of CoSb, Co₂P, Zr₂Co, HfCo₂, FeGe, FeSi and Cr₃Si lay about 0.1 to 0.2 eV per atom above measured ones, but those of Pt's alloys with Cr or Fe (CrPt₃, FePt, FePt₃ and Fe₃Pt) lay about as far below.", "r²SCAN can give a metal moments that are too large, or that the real one lacks, and can choose the wrong order."], "structure": {"origin_choice": 2, "cell": {"a": 3.531, "c": 6.487}, "sites": [["Ta", "2c", 0.25, 0.25, 0.3521], ["Cr", "2a", 0.75, 0.25, 0], ["P", "2c", 0.25, 0.25, 0.7502]], "relaxed_in": "r²SCAN", "before_relaxation": {"source": "a calculated one from the Alexandria database", "space_group": "P4/nmm", "origin_choice": 2, "cell": {"a": 3.542, "c": 6.474}, "sites": [["Ta", "2c", 0.25, 0.25, 0.3473], ["Cr", "2a", 0.75, 0.25, 0], ["P", "2c", 0.25, 0.25, 0.7506]]}}, "values": {"formation_energy_eV_per_atom": -0.625, "energy_above_hull_meV_per_atom": 66, "cohesive_energy_eV_per_atom": 5.57, "band_gap_eV": 0.0, "states_at_fermi_level_per_eV_per_atom": 0.39, "unenhanced_sommerfeld_coefficient_mJ_per_K2_per_mol_of_atoms": 0.91, "density_g_per_cm3": 10.84, "volume_Å3_per_atom": 13.48, "magnetic_order": "antiferromagnetic", "kind_of_order_is_decided_in_this_method": true, "net_moment_μB_per_formula_unit": 0.0, "formation_energy_with_spin_orbit_eV_per_atom": -0.623, "band_gap_with_spin_orbit_eV": 0.0, "states_at_fermi_level_with_spin_orbit_per_eV_per_atom": 0.39, "dimensions_of_bonding": 3, "is_polar": false, "nearest_neighbours_Å": {"Cr–P": 2.4, "Ta–P": 2.58}, "neighbours": {"Ta": "5 P at 2.58 Å, 4 Cr at 2.89 Å and 8 Ta (4 at 3.15 and 4 at 3.53 Å)", "Cr": "4 P at 2.40 Å, 4 Cr at 2.50 Å and 4 Ta at 2.89 Å [CrP₄ tetrahedron, angles 95 to 117°]", "P": "4 Cr at 2.40 Å and 5 Ta at 2.58 Å"}, "lowest_mixture_of_other_formulas": [{"formula": "TaP", "space_group": "I4_1md", "share_of_atoms": 0.667, "formation_energy_eV_per_atom": -1.028, "structure_is_from": "the Materials Project"}, {"formula": "Cr", "share_of_atoms": 0.333}], "energy_above_that_mixture_meV_per_atom": 61}, "notes_on_the_results": {"notes": ["Through its 5 P, Ta shares edges with 8 Ta and 4 Cr, and corners with 4 Ta (Ta–P–Ta 150°) and 12 Cr. Through its 4 P, Cr shares edges with 4 Ta and 4 Cr, and corners with 12 Ta and 4 Cr (Cr–P–Cr 95°).", "The crystal lies 66 meV per atom above another structure of this formula, one from the Materials Project in space group Pnma. That structure has a formation energy of −0.691 eV per atom and 13.4 Å³ per atom, and is listed with 12 atoms in its primitive cell. On its own mesh of k-points, that structure's gap is zero in r²SCAN (a full calculation may find another magnetic order, and a gap that differs by about 1 eV). The Materials Project or the COD lists a sample in that space group."]}, "run_times": {"relaxation_and_ground_state": ["The learned potential PET-OMat, first guess at the structure, which DFT may not use (6 atoms): 12 s on 4 vCPUs (AMD EPYC).", "r²SCAN single point, 18 runs: from 7 s (6 atoms, 486 k-points, spin-polarised, light settings) to 29 s (6 atoms, 1,152 k-points, spin-polarised) on 4 vCPUs (Intel Xeon), summing to 5.4 min.", "r²SCAN single point, 7 runs (spin-polarised): from 11 s (12 atoms, 243 k-points, light settings) to 50 s (24 atoms, 288 k-points) on 16 vCPUs (Intel Xeon), summing to 2.4 min.", "r²SCAN relaxation, 7 runs (spin-polarised): from 4 s (6 atoms, 486 k-points, 5 steps) to 51 s (12 atoms, 243 k-points, 10 steps) on 16 vCPUs, summing to 2.6 min.", "r²SCAN single point with band energies (6 atoms, 1,152 k-points, bands at 242 k-points, spin-polarised): 15 s on 16 vCPUs (Intel Xeon).", "r²SCAN single point with density of states (6 atoms, 216 k-points, 1,728-point k-mesh for the density of states, spin-polarised): 19 s on 4 vCPUs (Intel Xeon).", "r²SCAN+SOC single point with density of states (6 atoms, 216 k-points, 1,728-point k-mesh for the density of states): 17 s on 16 vCPUs (Intel Xeon).", "Together these used 1.9 vCPU-hours."]}}